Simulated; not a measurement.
{"formula": "IrZnGe2", "space_group": "Cmcm", "property": "plasma frequency and Fermi velocity", "method": {"name": "r²SCAN", "program": "The DFT code and BoltzTraP2 26.3.1", "known_error": "In our tests on 28 metals, its plasma frequencies missed the measured ones by 13% in the median and were mostly too high, most of all in the magnets Fe and FeSn, at 1.7 and 2.6 times the measured."}, "notes": ["BoltzTraP2 interpolated the bands from 1876 irreducible k-points. The sums over the Fermi surface are at 300 K, without spin–orbit coupling. The plasma frequency is Drude's, unscreened. All electrons are taken to have one mean free path λ, which isn't calculated. Correlations that make electrons heavier are left out."], "values": {"plasma_frequency_eV": 4.34, "rms_fermi_velocity_1e5_m_per_s": 6.07, "resistivity_times_mean_free_path_1e-16_ohm_m2": 16.8, "lowest_plasma_frequency_eV": 3.33, "highest_plasma_frequency_eV": 4.89, "resistivity_times_mean_free_path_along_best_axis_1e-16_ohm_m2": 13.7, "resistivity_times_mean_free_path_along_worst_axis_1e-16_ohm_m2": 27.2}, "structure": {"cell": {"a": 3.759, "b": 8.916, "c": 7.646}, "sites": [["Ir", "4c", 0, 0.2133, 0.25], ["Zn", "4c", 0, 0.9271, 0.25], ["Ge", "8f", 0, 0.362, 0.5407]], "relaxed_in": "r²SCAN", "starting_structure": "a calculated one from the Alexandria database"}, "ground_state": {"method": "r²SCAN", "program": "dft", "energy_above_hull_meV_per_atom": 45, "magnetic_order": "none"}, "notes_on_the_results": {"notes": ["The plasma frequency is 4.89 eV along a, 4.64 along c and 3.33 along b, with a root mean square of 4.34. On their own k-mesh, these sums have 0.31 states per eV and atom at the Fermi level.", "The resistivity times λ is 13.7 × 10⁻¹⁶ Ω m² along c, 14.5 along a and 27.2 along b, with a harmonic mean of 16.8."]}, "run_times": {"this_property": ["r²SCAN single point with band energies (8 atoms, 384 k-points, bands at 118 k-points): 17 s on 4 vCPUs (AMD EPYC).", "r²SCAN single point with band energies, 6 runs (8 atoms, 384 k-points): from 11 s (bands at 276 k-points) to 30 s (bands at 1,876 k-points) on 16 vCPUs (AMD EPYC), summing to 96 s.", "BoltzTraP2, band interpolation and Boltzmann transport, 4 runs (8 atoms, 4 bands): from 6 s (118 irreducible k-points) to 21 s (1,876 irreducible k-points) on 4 vCPUs (Intel Xeon), summing to 43 s.", "Together these used 30 vCPU-minutes."]}}